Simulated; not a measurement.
{"formula": "ZnRhF6", "space_group": "R-3", "property": "refractive index and optical absorption", "method": {"name": "r²SCAN by independent particles, moved to HSE06's gap, without excitons, local fields, phonons or spin–orbit coupling", "program": "dft", "known_error": "We have no test on magnets, and in our tests on 54 other crystals with direct gaps over 1.2 eV, it missed the refractive index measured below the gap by 3% on average."}, "notes": ["The onsets share the error of HSE06's gap. In our one test on a magnet of a 4d or 5d metal HSE06's gap was about 2 eV wider than the measured one, and in 44 magnetic insulators of 3d metals it missed by 0.7 eV on average.", "The remaining notes are on the crystal's structure and ground state.", "r²SCAN can choose the wrong magnetic order, or give one to a crystal that really has none."], "caution": "Some of these results are doubtful; see the notes after them.", "structure": {"cell": {"a": 4.979, "c": 13.661}, "sites": [["Zn", "3a", 0, 0, 0], ["Rh", "3b", 0, 0, 0.5], ["F", "18f", 0.0118, 0.3629, 0.2486]], "relaxed_in": "r²SCAN", "starting_structure": "a calculated one from the Materials Project"}, "values": {"refractive_index_at_long_wavelengths": 1.8, "electronic_permittivity": 3.25, "refractive_index_at_589_nm": 2.0, "refractive_index_at_589_nm_by_polarisation": {"across c": 1.92, "along c": 2.15}, "birefringence_at_long_wavelengths": 0.068, "birefringence_at_589_nm": 0.228, "abbe_number": null, "onset_of_direct_absorption_at_1_per_μm_eV": 2.24, "onset_above_band_gap_eV": 0.04, "onset_of_direct_absorption_at_10_per_μm_eV": 2.33, "direct_absorption_at_589_nm_per_μm": 0, "efficiency_of_an_ideal_solar_cell_0.5_μm_thick_by_direct_absorption_percent": 10.2}, "ground_state": {"method": "r²SCAN", "program": "dft", "energy_above_hull_meV_per_atom": 0, "magnetic_order": "ferromagnetic", "kind_of_order_is_decided_in_this_method": false}, "notes_on_the_results": {"notes": ["Every transition is moved up by 1.87 eV, which makes the least direct gap 2.24 eV, as in HSE06. The band gap in HSE06 is 2.20 eV, and without phonons nothing is absorbed between the two.", "The transition across r²SCAN's least direct gap, at Γ, is forbidden or nearly so: its Kane energy 2|p|²/m is under 0.01 eV. No transition at that point up to 3.0 eV higher has a mean Kane energy of 1 eV. But absorption is strong just above that gap, so the transition across the least direct gap doesn't describe the edge.", "The polarisations' onsets lie close together: their spread, from where one reaches 1 per μm to where all do, is 0.01 eV.", "Up to 9 eV, the mean ε₂, smoothed, has 5 peaks, of which the lowest in energy and the most prominent are 2.0 at 2.4 eV, 3.7 at 5.0 eV, 3.2 at 6.6 eV and 5.0 at 7.8 eV.", "The mean index doesn't rise from 656 nm to 486, where it is 1.91 and 1.54, so it has no Abbe number.", "Sunlight (AM1.5G) offers 10.7 mA/cm² above the band gap of 2.20 eV, of which a film 500 nm thick on a mirror, with no reflection at its front, absorbs 5.9. With only the radiative loss of a perfect absorber with that gap, a film's efficiency would be 10.2%. That is as uncertain as the absorption near the edge.", "The shift exceeds the gap that it corrects, so the strength of the absorption near the edge is uncertain. Where that absorption is strong, the index is uncertain too, even at long wavelengths. In a magnet one shift for all transitions is crude, and those within an ion's own shell, which colour many such crystals, are missing.", "The remaining notes are on the crystal's structure and ground state.", "The magnetic order is undecided, since the lowest states are too close to rank with confidence.", "The gap depends on the order: in r²SCAN and on the same k-points, another state, with opposed spins and no net moment, has a gap that is 0.06 eV wider.", "Without a U, the gap in r²SCAN of a compound with moments on an open d shell can be several times too narrow.", "The ground state leaves out spin–orbit coupling, which is strong on Rh, and can change or remove the moments, and with them the order and any gap."]}, "run_times": {"this_property": ["HSE06 single point with band energies (8 atoms, 81 k-points, bands at 2 k-points, spin-polarised): 5.3 min on 16 vCPUs (AMD EPYC).", "r²SCAN single point with independent-particle optics, 2 runs (8 atoms, 8×8×8 k-mesh, spin-polarised): 52 s (1 k-point for the optics, 15 empty bands) and 11 min (28 empty bands) on 4 vCPUs.", "Together these used 2.2 vCPU-hours."]}}